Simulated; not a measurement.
{"formula": "Y3ScTe6", "space_group": "R-3", "property": "orbital make-up of the electronic states", "method": {"name": "r²SCAN+rVV10, with Löwdin's projections of the states", "program": "our DFT code", "known_error": "In our tests on 61 crystals, our DFT code and VASP agreed within 0.05 eV on a centre and 1 point on a share nine times in ten, but another choice of orbitals often changes a share by 10 to 60% of itself, and typically moves a centre by 0.1 eV, or by 0.3 for an early metal's d and 0.7 for a metal's p."}, "notes": ["Our DFT code projects the states on free atoms' orbitals, made orthogonal by Löwdin's method, and our own script averages over energy, so counts and shares are approximate.", "A shell's centre is the mean energy of the middle 80% of its filled states, over all its element's atoms, and its marks are the means around their 10% and 90% points. Its count includes its share of the bonds, so a formally empty shell has one too.", "Energies are from the valence-band top, and states are counted down to −17 eV. A shell may have gaps between its marks, so its centre is a mean and needn't be a level. Weight in a distant band can pull a mark far out, and the centre too.", "The shares of the highest filled and the lowest empty state are means over any states that are degenerate with them. Those within 0.3 eV can differ, since a flatter band nearby can outweigh that state.", "The rest of the states lies in shells that aren't named, such as most elements' outer s, or in no orbital, as between the atoms. Most metals' empty p shells aren't projected on, so their neighbours' counts and shares take in part of that weight.", "The d shells of Y and Sc are wide enough to take in part of the neighbours' states, so their weight in the filled states can be too high.", "These states are calculated without spin–orbit coupling, which would split Te 5p.", "The remaining notes are on the crystal's structure and ground state.", "The gap in r²SCAN+rVV10 is typically 20 to 30% too narrow, by our tests.", "With spin–orbit coupling a gap in r²SCAN+rVV10 is usually too narrow, so it needn't be nearer the real one than the gap without."], "caution": "The crystal's structure or ground state is in some doubt; see the notes after the results.", "structure": {"cell": {"a": 12.541, "c": 15.215}, "sites": [["Y", "18f", 0.0574, 0.275, 0.2001], ["Sc", "3a", 0, 0, 0], ["Sc", "3b", 0, 0, 0.5], ["Te", "18f", 0.0136, 0.2007, 0.3939], ["Te", "18f", 0.0343, 0.1948, 0.8826]], "relaxed_in": "r²SCAN+rVV10", "starting_structure": "a calculated one from the Alexandria database"}, "values": {"filled_shells": {"Y 4d": {"electrons_per_atom": 1.8, "centre_eV": null, "lower_mark_eV": null, "upper_mark_eV": -0.8}, "Sc 3d": {"electrons_per_atom": 1.7, "centre_eV": null, "lower_mark_eV": null, "upper_mark_eV": -0.9}, "Te 5s": {"electrons_per_atom": 1.7, "centre_eV": -10.43, "lower_mark_eV": -10.9, "upper_mark_eV": -9.8}, "Te 5p": {"electrons_per_atom": 4.7, "centre_eV": -1.99, "lower_mark_eV": -3.4, "upper_mark_eV": -0.6}}, "shares_within_0.3_eV_of_the_valence_band_top_percent": {"Te 5p": 87, "Y 4d": 8, "Sc 3d": 2, "the rest": 2}, "shares_within_0.3_eV_of_the_conduction_band_bottom_percent": {"Sc 3d": 51, "Y 4d": 36, "Te 5p": 5, "Te 5s": 1, "the rest": 7}, "shares_of_the_highest_filled_state_percent": {"Te 5p": 91, "Y 4d": 7, "the rest": 2}, "shares_of_the_lowest_empty_state_percent": {"Sc 3d": 45, "Y 4d": 44, "Te 5p": 5, "Te 5s": 1, "the rest": 5}}, "ground_state": {"method": "r²SCAN+rVV10", "program": "our DFT code", "energy_above_hull_meV_per_atom": 84, "magnetic_order": "none"}, "notes_on_the_results": {"notes": ["Part of Y 4d lies far down, among the s bands, which pull its lower mark down to −8.7 eV, and can pull its centre too, which comes out at −2.55 eV, so neither is given as a value.", "Part of Sc 3d lies far down, among the s bands, which pull its lower mark down to −6.5 eV, and can pull its centre too, which comes out at −2.11 eV, so neither is given as a value.", "The remaining notes are on the crystal's structure and ground state.", "The ground state's band edges weren't searched for again with spin–orbit coupling, so its gap with that may be too wide."]}, "run_times": {"this_property": ["Our DFT code, r²SCAN+rVV10 single point with density of states (20 atoms, 3×3×3 k-mesh, 7×7×7 k-mesh for the density of states): 77 s on 16 vCPUs (AMD EPYC)."]}}